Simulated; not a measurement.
{"formula": "Y2ScGe2", "space_group": "Immm", "property": "relaxed structure and formation energy", "method": {"name": "r²SCAN", "program": "dft", "known_error": "On alloys and other crystals with few anions or none in our tests, it missed measured formation enthalpies by 0.05 eV per atom and volumes by 1.5% on average. Its competing phases and elements may have used any of our builds. Put on one zero, their energies agreed within 0.13 meV per atom in nine of ten, but about one magnetic run in fifty ended in another state."}, "notes": ["A learned potential took the relaxation's first steps, and DFT finished it. No distortion of lower symmetry was looked for, except any that an order of spins or orbitals brings, so the crystal may be unstable against one.", "The hull is built from a list of measured and predicted phases of these elements, in the same method. Most of those were relaxed by a learned potential and then loosely by DFT, which in a few left the potential's cell as it was.", "In our tests the cohesive energies of 22 transition metals missed by 0.4 eV per atom on average, and a compound carries its elements' errors in proportion.", "The states at the Fermi level are averaged over about 0.1 eV.", "The formation energy is relative to hcp Y (ferromagnetic in r²SCAN, unlike the real metal; the moments lower that metal by about 40 meV per Y atom), hcp Sc (ferromagnetic in r²SCAN, unlike the real metal; the moments lower that metal by about 40 meV per Sc atom) and diamond Ge.", "r²SCAN can give a metal moments that are too large, or that the real one lacks, and can choose the wrong order."], "structure": {"cell": {"a": 4.214, "b": 6.14, "c": 8.962}, "sites": [["Y", "4i", 0, 0, 0.2988], ["Sc", "2b", 0, 0.5, 0.5], ["Ge", "4g", 0, 0.2831, 0]], "relaxed_in": "r²SCAN", "before_relaxation": {"source": "a calculated one from the Alexandria database", "space_group": "Immm", "cell": {"a": 4.245, "b": 6.138, "c": 8.948}, "sites": [["Y", "4i", 0, 0, 0.3002], ["Sc", "2b", 0, 0.5, 0.5], ["Ge", "4g", 0, 0.2827, 0]]}}, "values": {"formation_energy_eV_per_atom": -0.877, "energy_above_hull_meV_per_atom": 88, "cohesive_energy_eV_per_atom": 4.88, "band_gap_eV": 0.0, "states_at_fermi_level_per_eV_per_atom": 0.42, "unenhanced_sommerfeld_coefficient_mJ_per_K2_per_mol_of_atoms": 1.0, "density_g_per_cm3": 5.27, "volume_Å3_per_atom": 23.19, "magnetic_order": "antiferromagnetic", "kind_of_order_is_decided_in_this_method": true, "net_moment_μB_per_formula_unit": 0.0, "dimensions_of_bonding": 3, "is_polar": false, "nearest_neighbours_Å": {"Ge–Ge": 2.66, "Sc–Ge": 2.73, "Y–Ge": 3.08}, "neighbours": {"Y": "6 Ge (4 at 3.08 and 2 at 3.19 Å), 4 Sc (2 at 3.41 and 2 at 3.56 Å) and 5 Y (1 at 3.61 and 4 at 3.83 Å)", "Sc": "4 Ge at 2.73 Å and 8 Y (4 at 3.41 and 4 at 3.56 Å)", "Ge": "1 Ge at 2.66 Å, 2 Sc at 2.73 Å and 6 Y (4 at 3.08 and 2 at 3.19 Å)"}, "lowest_mixture_of_other_formulas": [{"formula": "Y4Ge3", "space_group": "I-43d", "share_of_atoms": 0.467, "formation_energy_eV_per_atom": -1.013, "structure_is_by_analogy": true}, {"formula": "Sc5Ge3", "space_group": "P6_3/mcm", "share_of_atoms": 0.32, "formation_energy_eV_per_atom": -0.919, "structure_is_from": "the Materials Project"}, {"formula": "Y5Ge3", "space_group": "P6_3/mcm", "share_of_atoms": 0.213, "formation_energy_eV_per_atom": -0.927, "structure_is_from": "the Materials Project"}], "energy_above_that_mixture_meV_per_atom": 88}, "notes_on_the_results": {"notes": ["Another structure of this formula, one from Alexandria in space group P4/mbm, lies 52 meV per atom below the crystal. That structure has a formation energy of −0.929 eV per atom and 22.9 Å³ per atom, and is listed with 10 atoms in its primitive cell. On its own mesh of k-points, that structure's gap is zero in r²SCAN."]}, "run_times": {"relaxation_and_ground_state": ["The learned potential PET-MAD, first guess at the structure, which DFT may not use (5 atoms): 13 s on 4 vCPUs (AMD EPYC).", "r²SCAN single point, 10 runs: from 8 s (5 atoms, 288 k-points, light settings) to 52 s (5 atoms, 768 k-points, spin-polarised) on 4 vCPUs (Intel Xeon), summing to 3.9 min.", "r²SCAN single point, 9 runs (spin-polarised): from 11 s (10 atoms, 192 k-points, light settings) to 42 s (20 atoms, 72 k-points, light settings) on 16 vCPUs (Intel Xeon), summing to 3.0 min.", "r²SCAN relaxation, 2 runs (spin-polarised, 5 steps): 13 s (5 atoms, 288 k-points) and 53 s (10 atoms, 384 k-points) on 16 vCPUs (Intel Xeon).", "r²SCAN single point with band energies (10 atoms, 384 k-points, bands at 264 k-points, spin-polarised): 47 s on 16 vCPUs (Intel Xeon).", "Together these used 94 vCPU-minutes."]}}